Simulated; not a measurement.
{"formula": "Y3HfRh4", "space_group": "P4/mmm", "property": "optical response and colour of a metal", "method": {"name": "r²SCAN", "program": "dft", "known_error": "In our tests on 21 metals, its reflectance near 633 nm missed the measured one by 4 percentage points in the median, but by 19 to 28 in copper, TiN and AuAl₂, and in an earlier test by 38 in VN."}, "notes": ["The spectrum is that of independent particles, without local fields or spin–orbit coupling. The free electrons' damping isn't calculated, but taken as 0.1 eV. The transitions between bands are smeared by 0.1 eV, and their lifetimes, which would smooth peaks and dips, are left out.", "A reflectance is a flat surface's at normal incidence, and the colour is that of its mirror reflection in daylight. They and ε are means over polarisations. The film is free-standing and has that mean ε, and the sunlight is AM1.5G. The sphere is far smaller than the wavelength, and a value for a range is a mean over photon energy. The dip is the lowest clear local minimum from 390 to 750 nm, and its place is only rough.", "The lowest plasmon is taken as the first energy at which ε₁ rises through zero with an ε₂ under 2, or under 5 if that zero is sharp. The strongest peak of energy loss can lie far higher. Over 8 eV ε₁ often grazes zero, so the plasmon can be many eV wide, and another zero could have counted. Its energy hasn't been tested against measurement."], "values": {"unscreened_plasma_energy_of_free_electrons_eV": 4.4, "least_unscreened_plasma_energy_over_polarisations_eV": 3.9, "polarisation_of_plasmon_and_onset": "along c", "lowest_plasmon_eV": 11.39, "interband_onset_eV": null, "reflectance_percent": {"450 nm": 33, "550 nm": 41, "633 nm": 52, "650 nm": 54}, "permittivity_at_633_nm": {"ε1": -3.8, "ε2": 9.7}, "dip_in_reflectance": {"wavelength_nm": 440, "reflectance_percent": 33}, "interband_ε2": {"0.5 eV": 75, "0.75 eV": 37, "1 eV": 26, "1.25 eV": 20, "1.5 eV": 15, "2 eV": 9.1, "3 eV": 8.9, "5 eV": 9.8}, "plasmonic_quality_−ε1/ε2_at_633_nm": 0.39, "colour_CIELAB": {"L*": 71, "a*": 5, "b*": 11, "C*": 12}, "sunlight_absorbed_by_an_opaque_piece_percent": 42, "daylight_through_a_10_nm_film_percent": 44, "width_of_hyperbolic_range_eV": 0.0, "absorption_of_a_small_sphere_in_water_um2_per_um3": {"400 to 700 nm": 22, "700 to 1350 nm": 6.7}, "mean_interband_ε2_from_800_to_2500_nm": 30}, "structure": {"cell": {"a": 3.339, "c": 13.823}, "sites": [["Y", "1a", 0, 0, 0], ["Y", "2g", 0, 0, 0.2532], ["Hf", "1b", 0, 0, 0.5], ["Rh", "2h", 0.5, 0.5, 0.1285], ["Rh", "2h", 0.5, 0.5, 0.3915]], "relaxed_in": "r²SCAN", "starting_structure": "a calculated one from the Alexandria database"}, "ground_state": {"method": "r²SCAN", "program": "dft", "energy_above_hull_meV_per_atom": 6, "magnetic_order": "none"}, "notes_on_the_results": {"notes": ["The free electrons' plasma energy is 4.40 eV (3.9 across c and 5.3 along c). The plasmon is given for light polarised along c, where the crystal conducts best. That polarisation's ε₁ first rises through zero at 2.35 eV, but with an ε₂ of 8.0 that is too damped to count as a plasmon. The lowest zero that is sharp, or has little loss, is the plasmon at 11.39 eV.", "Up to 8 eV, the mean ε₂ of the transitions between bands has a local peak of 14 at 4.0 eV. For light polarised along c, the ε₂ of the transitions between bands is already over 1 at 0.3 eV, the lowest energy that is looked at, so no onset is given. A clear window, in which it stays under 1 just above the plasmon, is looked for only where the plasmon lies under 5 eV.", "At 633 nm, depending on the polarisation, it reflects 51% across c and 53% along c, a contrast of 2 points.", "Between 0.5 and 5 eV, a small sphere of it in water absorbs with its most prominent peak at 2.38 eV, where its cross-section for each volume is 25 μm² per μm³ and ε is 0.25 + 7.7i for the polarisation that absorbs most. By 5 eV that cross-section has risen further, to 51. The sphere's plasmon needs ε₁ near −3.5 and a small ε₂.", "From 4.47 eV to 4.57 eV, ε₁ is negative for one polarisation and positive for another. But to count as hyperbolic it has to be larger in size than ε₂ in both, and no such range is 0.05 eV wide. Within that stretch it comes nearest at 4.54 eV, where ε is −0.64 + 13i across c and 0.70 + 14i along c."]}, "run_times": {"this_property": ["r²SCAN single point with independent-particle optics (8 atoms, 392 k-points, 152 bands, k·p interpolation between the k-points): 1.8 min on 4 vCPUs (AMD EPYC)."]}}